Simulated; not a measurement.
{"formula": "Tl3Ac2BiS6", "space_group": "C2/m", "property": "refractive index and optical absorption", "method": {"name": "r²SCAN+rVV10 by independent particles, moved to HSE06's gap, without excitons, local fields, phonons or spin–orbit coupling", "program": "dft", "known_error": "In our tests on 54 crystals with direct gaps over 1.2 eV, it missed the refractive index measured below the gap by 3% on average, while Abbe numbers were about a quarter too high, and absorption near the edge was often only half the measured."}, "notes": ["If p, d or f levels of Tl and Bi form a band edge, spin–orbit coupling mixes them, which can brighten a weak or forbidden transition, though not one that parity forbids, and can shrink the spread between polarisations.", "The onsets share the error of HSE06's gap. In our tests on 56 compounds of Tl, Pb or Bi, HSE06 without spin–orbit coupling missed the measured gap by 0.5 eV on average, and was usually too wide.", "Coordinates of k are in the reciprocal axes of the conventional cell.", "The remaining notes are on the crystal's structure and ground state.", "Without spin–orbit coupling, the gap in r²SCAN+rVV10 of a compound of Pb, Bi or Po can be far wider than the real one, as it is in PbTe and Bi₂Te₃.", "With spin–orbit coupling a gap in r²SCAN+rVV10 is usually too narrow, so it needn't be nearer the real one than the gap without."], "caution": "Some of these results are doubtful; see the notes after them.", "values": {"refractive_index_at_long_wavelengths": 2.77, "electronic_permittivity": 7.65, "refractive_index_at_589_nm": 3.1, "refractive_index_at_589_nm_by_polarisation": {"at 52° from c": 3.08, "along b": 3.08, "at 33° from a": 3.13}, "birefringence_at_long_wavelengths": 0.013, "birefringence_at_589_nm": 0.05, "abbe_number": null, "onset_of_direct_absorption_at_1_per_μm_eV": 2.62, "onset_above_band_gap_eV": 0.64, "onset_of_direct_absorption_at_10_per_μm_eV": 2.84, "direct_absorption_at_589_nm_per_μm": 0, "efficiency_of_an_ideal_solar_cell_0.5_μm_thick_by_direct_absorption_percent": 7.8}, "structure": {"cell": {"a": 7.461, "b": 12.905, "c": 7.741, "beta": 108.7}, "sites": [["Tl", "2a", 0, 0, 0], ["Tl", "4g", 0, 0.3324, 0], ["Bi", "2d", 0, 0.5, 0.5], ["Ac", "4h", 0, 0.1666, 0.5], ["S", "4i", 0.2518, 0, 0.7175], ["S", "8j", 0.2311, 0.3398, 0.7122]], "relaxed_in": "r²SCAN+rVV10", "starting_structure": "a calculated one from the Alexandria database"}, "ground_state": {"method": "r²SCAN+rVV10", "program": "dft", "energy_above_hull_meV_per_atom": 40, "magnetic_order": "none"}, "notes_on_the_results": {"notes": ["Every transition is moved up by 0.36 eV, which makes the least direct gap 2.46 eV, as in HSE06. The band gap in HSE06 is 1.97 eV, and without phonons nothing is absorbed between the two.", "The transition across r²SCAN+rVV10's least direct gap, at the zone-boundary point k = (0, 1, 0), is weak: its Kane energy 2|p|²/m is 0.80 eV, as a mean over polarisations. The first transition at that point whose mean Kane energy is 1 eV or more lies 0.20 eV higher.", "Some polarisation reaches 1 per μm at 2.58 eV, and at 2.78 eV all of them do, a spread of 0.20 eV. The first polarisation lies perpendicular to the bc plane and the last along b, 90° apart.", "Up to 9 eV, the mean ε₂, smoothed by 0.1 eV, has a peak of 12 at 4.0 eV.", "The mean index rises by 0.4121 from 656 to 486 nm, for an Abbe number of 5.1, which doesn't count, since the crystal absorbs at or near those wavelengths.", "Sunlight (AM1.5G) offers 15.2 mA/cm² above the band gap of 1.97 eV, of which a film 500 nm thick on a mirror, with no reflection at its front, absorbs 5.2 by direct transitions. With only the radiative loss of a perfect absorber with that gap, a film's efficiency would be 7.8%. With so indirect a gap a real film also absorbs with a phonon's help, as silicon does, and could be far more efficient.", "Spin–orbit coupling, which is left out, narrows the least direct gap by 0.46 eV, and may move the onsets by as much. The absorption at 589 nm could then be much stronger. A solar cell's efficiency could be far from this one."]}, "run_times": {"this_property": ["HSE06 single point with band energies (12 atoms, 3×3×3 k-mesh, bands at 8 k-points): 31 s on 32 vCPUs (Intel Xeon).", "r²SCAN+rVV10 single point with independent-particle optics, 2 runs (12 atoms, 60 k-points): 53 s (1 k-point for the optics, 47 empty bands) and 16 min (87 empty bands, k·p interpolation between the k-points) on 4 vCPUs (Intel Xeon).", "Together these used 84 vCPU-minutes."]}}